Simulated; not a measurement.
{"formula": "LaMg11Ni", "space_group": "C2/m", "property": "orbital make-up of the electronic states", "method": {"name": "r²SCAN, with Löwdin's projections of the states", "program": "our DFT code", "known_error": "In our tests on 61 crystals, our DFT code and VASP agreed within 0.05 eV on a centre and 1 point on a share nine times in ten, but another choice of orbitals often changes a share by 10 to 60% of itself, and typically moves a centre by 0.1 eV, or by 0.3 for an early metal's d and 0.7 for a metal's p."}, "notes": ["Our DFT code projects the states on free atoms' orbitals, made orthogonal by Löwdin's method, and our own script averages over energy, so counts and shares are approximate.", "A shell's centre is the mean energy of the middle 80% of its filled states, over all its element's atoms, and its marks are the means around their 10% and 90% points. Its count includes its share of the bonds, so a formally empty shell has one too.", "Energies are from the Fermi level, and states are counted down to −12 eV, or −17 for La 5d. A shell may have gaps between its marks, so its centre is a mean and needn't be a level. Weight in a distant band can pull a mark far out, and the centre too.", "Densities of states are of both spins, and are converged to about 5%, except beside narrow peaks and in dips. Those at the Fermi level are averaged over about 0.1 eV, so beside a steep edge they take in its tail.", "The d shell of La is wide enough to take in part of the neighbours' states, so its weight in the filled states and at the Fermi level can be too high.", "The f shell of La is empty in the free atom, so its count is mixed in from other states, and its weight in the filled states and at the Fermi level depends much on the projection."], "caution": "Some of these results are doubtful; see the notes after them.", "structure": {"cell": {"a": 5.659, "b": 14.401, "c": 7.634, "beta": 110.09}, "sites": [["La", "2a", 0, 0, 0], ["Mg", "2c", 0, 0, 0.5], ["Mg", "4e", 0.25, 0.25, 0], ["Mg", "8j", 0.095, 0.3973, 0.2263], ["Mg", "8j", 0.1898, 0.1691, 0.3624], ["Ni", "2d", 0, 0.5, 0.5]], "relaxed_in": "r²SCAN", "starting_structure": "a calculated one from the Alexandria database"}, "values": {"filled_shells": {"La 5d": {"electrons_per_atom": 3.2, "centre_eV": -1.21, "lower_mark_eV": -3.4, "upper_mark_eV": -0.2}, "La 4f": {"electrons_per_atom": 0.1, "centre_eV": -0.9, "lower_mark_eV": -2.5, "upper_mark_eV": -0.1}, "Ni 3d": {"electrons_per_atom": 9.1, "centre_eV": -1.29, "lower_mark_eV": -1.9, "upper_mark_eV": -0.7}}, "states_at_the_fermi_level_per_eV_per_atom": 0.51, "mean_states_per_eV_per_atom_in_ranges_from_the_fermi_level": {"−1.5 to 0 eV": 0.8, "−0.3 to 0 eV": 0.61, "0 to 0.3 eV": 0.4, "0 to 1.5 eV": 0.42}, "shares_at_the_fermi_level_percent": {"La 5d": 24, "Ni 3d": 11, "La 4f": 1, "the rest": 64}, "states_at_the_fermi_level_per_eV_per_atom_of_its_element": {"La 5d": 1.59, "La 4f": 0.094, "Ni 3d": 0.71}}, "ground_state": {"method": "r²SCAN", "program": "our DFT code", "energy_above_hull_meV_per_atom": 33, "magnetic_order": "none"}, "notes_on_the_results": {"notes": ["Within 1.5 eV of the Fermi level the density of states, per eV and atom and averaged over about 0.1 eV, is highest (1.34) at −1.25 eV. It stays above half of that from −1.73 to −0.68 eV, which reaches beyond those 1.5 eV. Within 1.5 eV of the Fermi level it is lowest (0.33) at +0.80 eV.", "The rest of the states lies in shells that aren't named, such as most elements' outer s, or in no orbital, as between the atoms. At the Fermi level it is so large that the named shells are a poor description. Most metals' empty p shells aren't projected on, so their neighbours' counts and shares take in part of that weight."]}, "run_times": {"this_property": ["Our DFT code, r²SCAN single point with density of states (13 atoms, 245 k-points, 1,521-point k-mesh for the density of states): 54 s on 16 vCPUs (AMD EPYC)."]}}